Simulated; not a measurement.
{"formula": "FeGeO3", "space_group": "C2/c", "property": "Raman spectrum", "method": {"name": "harmonic modes at Γ, from force constants by displacements in r²SCAN+U", "program": "The DFT code, with our own scripts for the modes and their symmetries", "known_error": "In our tests on 11 magnets with a gap, ten of them with a U, half of 62 measured Raman lines were met within 1.2%, and nine in ten within 3.8%."}, "notes": ["Only a few kinds of bond are examined in naming a mode's motion, so it may also stretch others.", "Scattering by magnons is left out.", "The remaining notes are on the crystal's structure and ground state.", "In our tests on oxides, the gap in r²SCAN with a U missed measured ones by 0.5 eV on average, and was about as often too wide as too narrow.", "r²SCAN+U can choose the wrong magnetic order, or give one to a crystal that really has none."], "structure": {"cell": {"a": 9.823, "b": 9.163, "c": 5.211, "beta": 101.79}, "sites": [["Fe", "4e", 0, 0.0914, 0.25], ["Fe", "4e", 0, 0.7294, 0.25], ["Ge", "8f", 0.1994, 0.4078, 0.2834], ["O", "8f", 0.1159, 0.2596, 0.1186], ["O", "8f", 0.1195, 0.09, 0.6415], ["O", "8f", 0.1413, 0.4346, 0.5851]], "relaxed_in": "r²SCAN+U (U = 2.5 eV on Fe)", "starting_structure": "a measured one from the Crystallography Open Database"}, "values": {"lines_allowed_by_symmetry": 30, "strongest_line_cm-1": null, "strongest_line_percent_of_area": null, "strongest_line_efficiency_1e-9_per_cm_per_sr": null, "total_efficiency_1e-9_per_cm_per_sr": null, "lines": [{"frequency_cm-1": 103, "symmetry": "Bg", "kinetic_energy_and_motion": "Ge 55%, Fe 28%, O 18%"}, {"frequency_cm-1": 109, "symmetry": "Ag", "kinetic_energy_and_motion": "Ge 75%, O 24%"}, {"frequency_cm-1": 133, "symmetry": "Ag", "kinetic_energy_and_motion": "Fe 49%, Ge 34%, O 17%"}, {"frequency_cm-1": 145, "symmetry": "Bg", "kinetic_energy_and_motion": "Fe 78%"}, {"frequency_cm-1": 145, "symmetry": "Ag", "kinetic_energy_and_motion": "Fe 55%, Ge 27%, O 18%"}, {"frequency_cm-1": 147, "symmetry": "Bg", "kinetic_energy_and_motion": "Fe 77%, Ge 15%"}, {"frequency_cm-1": 164, "symmetry": "Bg", "kinetic_energy_and_motion": "O 44%, Fe 31%, Ge 25%"}, {"frequency_cm-1": 195, "symmetry": "Bg", "kinetic_energy_and_motion": "Fe 54%, Ge 26%, O 21%"}, {"frequency_cm-1": 225, "symmetry": "Ag", "kinetic_energy_and_motion": "Fe 45%, Ge 33%, O 22%"}, {"frequency_cm-1": 241, "symmetry": "Ag", "kinetic_energy_and_motion": "O 55%, Fe 25%, Ge 20%"}, {"frequency_cm-1": 242, "symmetry": "Bg", "kinetic_energy_and_motion": "Ge 38%, O 36%, Fe 26%"}, {"frequency_cm-1": 272, "symmetry": "Bg", "kinetic_energy_and_motion": "O 73%, Fe 24%"}, {"frequency_cm-1": 278, "symmetry": "Bg", "kinetic_energy_and_motion": "O 57%, Fe 25%, Ge 19%"}, {"frequency_cm-1": 291, "symmetry": "Ag", "kinetic_energy_and_motion": "O 52%, Ge 30%, Fe 18%"}, {"frequency_cm-1": 321, "symmetry": "Ag", "kinetic_energy_and_motion": "O 94%"}, {"frequency_cm-1": 325, "symmetry": "Bg", "kinetic_energy_and_motion": "O 38%, Fe 33%, Ge 29%"}, {"frequency_cm-1": 360, "symmetry": "Ag", "kinetic_energy_and_motion": "O 92%"}, {"frequency_cm-1": 374, "symmetry": "Bg", "kinetic_energy_and_motion": "O 91%"}, {"frequency_cm-1": 390, "symmetry": "Ag", "kinetic_energy_and_motion": "O 85%"}, {"frequency_cm-1": 407, "symmetry": "Bg", "kinetic_energy_and_motion": "O 70%, Ge 19%"}, {"frequency_cm-1": 445, "symmetry": "Ag", "kinetic_energy_and_motion": "O 92%"}, {"frequency_cm-1": 450, "symmetry": "Bg", "kinetic_energy_and_motion": "O 88%"}, {"frequency_cm-1": 549, "symmetry": "Ag", "kinetic_energy_and_motion": "O 83%, Ge 16%"}, {"frequency_cm-1": 566, "symmetry": "Bg", "kinetic_energy_and_motion": "O 76%, Ge 24%; stretches Ge–O"}, {"frequency_cm-1": 706, "symmetry": "Bg", "kinetic_energy_and_motion": "O 87%; stretches Ge–O"}, {"frequency_cm-1": 707, "symmetry": "Ag", "kinetic_energy_and_motion": "O 91%; stretches Ge–O"}, {"frequency_cm-1": 770, "symmetry": "Ag", "kinetic_energy_and_motion": "O 81%, Ge 19%; stretches Ge–O"}, {"frequency_cm-1": 771, "symmetry": "Bg", "kinetic_energy_and_motion": "O 86%; stretches Ge–O"}, {"frequency_cm-1": 803, "symmetry": "Bg", "kinetic_energy_and_motion": "O 94%; stretches Ge–O"}, {"frequency_cm-1": 811, "symmetry": "Ag", "kinetic_energy_and_motion": "O 92%; stretches Ge–O"}], "optical_modes_by_where_symmetry_allows_them": {"Raman": "14Ag + 16Bg", "infrared": "13Au + 14Bu"}}, "ground_state": {"method": "r²SCAN+U", "program": "dft", "energy_above_hull_meV_per_atom": 8, "magnetic_order": "antiferromagnetic"}, "notes_on_the_results": {"notes": ["The lines' areas aren't calculated. The DFT code gives a magnet's only in a GGA, and in PBEsol without a U this one has no gap, or almost none.", "A separate calculation of its harmonic spectrum, by frozen waves, found no imaginary mode at its own wavevectors."]}, "run_times": {"this_property": ["r²SCAN+U finite-difference Γ-point phonons with their ground state (40 atoms, 54 k-points, spin-polarised): 4.2 h on 16 vCPUs (AMD EPYC).", "PBEsol single point (40 atoms, 24 k-points, spin-polarised): 14 s on 16 vCPUs (Intel Xeon).", "Together these used 68 vCPU-hours."]}}